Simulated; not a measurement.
{"formula": "C12H20OS4", "space_group": "P-1", "property": "spin–orbit splittings at the band edges", "method": {"name": "r²SCAN with spin–orbit coupling", "program": "dft", "known_error": "In our tests on 11 semiconductors with no atom heavier than tellurium, r²SCAN's split-off energies were typically 5% under the measured ones (in Carrier and Wei, arXiv:cond-mat/0403409), while its gaps are usually too narrow, and its spin splittings have had only one test against measurement (Sakano et al., arXiv:1205.3005)."}, "notes": ["The bands, and so the gap, were made self-consistent with spin–orbit coupling, with no atom moved.", "The crystal has an inversion, which with time reversal keeps every level twofold, so no band's spins are split.", "Coordinates of k are in the reciprocal axes of the conventional cell.", "The remaining notes are on the crystal's structure and ground state.", "In a crystal of molecules, the gap in r²SCAN+rVV10 was typically 35 to 45% narrower than by G₀W₀ in our tests."], "values": {"r²SCAN_gap_without_the_coupling_eV": 2.96, "r²SCAN_gap_with_the_coupling_eV": 2.96, "valence_top_at": "near k = (0.37, 0.29, 0.29)", "conduction_bottom_at": "near k = (0.29, 0.04, −0.04)", "valence_spin_splitting_meV": 0, "valence_spin_splitting_coefficient_α_eV_Å": 0, "conduction_spin_splitting_meV": 0, "conduction_spin_splitting_coefficient_α_eV_Å": 0}, "structure": {"cell": {"a": 7.906, "b": 8.961, "c": 11.453, "alpha": 70.6, "beta": 82.93, "gamma": 66.73}, "sites": [["C", "2i", 0.0107, 0.1747, 0.0834], ["C", "2i", 0.0235, 0.3052, 0.7374], ["C", "2i", 0.0596, 0.822, 0.7863], ["C", "2i", 0.0802, 0.6516, 0.7719], ["C", "2i", 0.09, 0.0389, 0.3058], ["C", "2i", 0.1414, 0.2096, 0.5507], ["C", "2i", 0.1911, 0.191, 0.6813], ["C", "2i", 0.2513, 0.8445, 0.7661], ["C", "2i", 0.2572, 0.0096, 0.7752], ["C", "2i", 0.3312, 0.9884, 0.8817], ["C", "2i", 0.3455, 0.2603, 0.6658], ["C", "2i", 0.3858, 0.698, 0.8701], ["H", "2i", 0.0286, 0.5655, 0.3278], ["H", "2i", 0.0307, 0.0539, 0.0695], ["H", "2i", 0.0548, 0.3573, 0.2133], ["H", "2i", 0.0507, 0.0362, 0.4009], ["H", "2i", 0.0364, 0.1607, 0.5486], ["H", "2i", 0.0888, 0.7412, 0.2418], ["H", "2i", 0.0622, 0.3122, 0.823], ["H", "2i", 0.0814, 0.7207, 0.9893], ["H", "2i", 0.1257, 0.9121, 0.2981], ["H", "2i", 0.0861, 0.346, 0.4995], ["H", "2i", 0.1235, 0.6468, 0.6786], ["H", "2i", 0.1433, 0.1894, 0.071], ["H", "2i", 0.176, 0.5391, 0.8376], ["H", "2i", 0.2142, 0.0684, 0.2868], ["H", "2i", 0.262, 0.1506, 0.5003], ["H", "2i", 0.3016, 0.3872, 0.597], ["H", "2i", 0.3459, 0.0874, 0.9092], ["H", "2i", 0.3419, 0.5909, 0.9093], ["H", "2i", 0.3768, 0.2725, 0.7515], ["H", "2i", 0.471, 0.1774, 0.6326], ["O", "2i", 0.4081, 0.2782, 0.9701], ["S", "2i", 0.3534, 0.8243, 0.6104], ["S", "2i", 0.3763, 0.3864, 0.1799], ["S", "2i", 0.3933, 0.7855, 0.9929], ["S", "2i", 0.4646, 0.4247, 0.3244]], "relaxed_in": "r²SCAN+rVV10", "starting_structure": "a measured one from the Crystallography Open Database"}, "ground_state": {"method": "r²SCAN+rVV10", "program": "dft", "energy_above_hull_meV_per_atom": 139, "magnetic_order": "none"}, "notes_on_the_results": {"notes": ["Without the coupling, neither edge is a threefold level that lies clear of the other bands, so no split-off energy is given.", "The remaining notes are on the crystal's structure and ground state.", "Its volume ends 5% smaller than in the measured structure from which it began. The calculation leaves out thermal and zero-point expansion."]}, "run_times": {"this_property": ["r²SCAN single point, 2 runs (74 atoms): 7 s (18 k-points) and 13 s (60 k-points) on 16 vCPUs (AMD EPYC).", "r²SCAN single point with band energies, 2 runs (74 atoms, 18 k-points): 13 s (bands at 53 k-points) and 26 s (bands at 94 k-points) on 16 vCPUs (AMD EPYC).", "r²SCAN+SOC single point with band energies (74 atoms, 18 k-points, with a search for the band edges over many further k-points): 33 s on 16 vCPUs (AMD EPYC).", "Together these used 25 vCPU-minutes."]}}